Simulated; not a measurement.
{"formula": "TaFe2Pd", "space_group": "P4/mmm", "property": "magnetic ground state among collinear orders", "method": {"name": "r²SCAN", "program": "dft", "known_error": "On metals of V to Ni other than oxides and halides in our tests, it told rightly whether a magnet has a net moment or is an antiferromagnet in 82 of 96, made strong magnets' net moments 14% too large on average, and gave moments to 13 of 22 that have no magnetic order. Its competing phases and elements may have used any of our builds. Put on one zero, their energies agreed within 0.13 meV per atom in nine of ten, but about one magnetic run in fifty ended in another state."}, "notes": ["The moments are spins alone, and a site's is that within a sphere whose radius is about 0.4 of its atom's shortest bond.", "The values with spin–orbit coupling rest on a further run, with no atom moved and the spins started along c. All the others leave it out.", "Moments that are too large can reverse the polarisation's sign, as they do in iron.", "r²SCAN puts the magnetic metals Cr, Fe and Co too low in energy beside many of their compounds, so one that has been made can seem unstable, most of all where that element is among its competing phases.", "In our tests r²SCAN made most magnetic metals' net moments too large, a few by over half. A weak moment can be several times too large, and even a large one may not be real.", "The magnetic orders were compared without spin–orbit coupling, which is strong on Ta, and can change which is lowest."], "caution": "Some of these results are doubtful; see the notes after them.", "structure": {"cell": {"a": 3.834, "c": 3.716}, "sites": [["Ta", "1a", 0, 0, 0], ["Fe", "2e", 0, 0.5, 0.5], ["Pd", "1c", 0.5, 0.5, 0]], "relaxed_in": "r²SCAN", "starting_structure": "a calculated one from the Alexandria database"}, "values": {"magnetic_order": "ferrimagnetic", "kind_of_order_is_decided_in_this_method": true, "net_moment_μB_per_formula_unit": 2.89, "magnetisation_T": 0.62, "site_moments_μB": {"Ta": -0.7, "Fe": 2.16, "Pd": -0.08}, "spin_polarisation_at_fermi_level_percent": -93, "with_spin_orbit": {"sizes_of_spin_moments_μB": {"Ta": 0.69, "Fe": 2.16}, "net_spin_moment_μB_per_formula_unit": 2.92}, "without_it_on_the_same_k_points": {"sizes_of_spin_moments_μB": {"Ta": 0.7, "Fe": 2.15}, "net_spin_moment_μB_per_formula_unit": 2.89}, "list_of_orders": [{"order": "parallel spins on Fe with Ta opposed", "energy_meV_per_magnetic_atom": 0}, {"order": "spins opposed in 1/4 of the Fe–Fe pairs at 2.71 Å, none at 3.71 Å and half at 3.84 Å", "energy_meV_per_magnetic_atom": 84}, {"order": "spins opposed in half of the Fe–Fe pairs at 2.71 Å, none at 3.71 Å and half at 3.84 Å", "energy_meV_per_magnetic_atom": 100}, {"order": "spins opposed in half of the Fe–Fe pairs at 2.71 Å, none at 3.71 Å and all at 3.84 Å", "energy_meV_per_magnetic_atom": 119}, {"order": "spins opposed in all of the Fe–Fe pairs at 2.71 Å, all at 3.71 Å and none at 3.84 Å", "energy_meV_per_magnetic_atom": 147}]}, "ground_state": {"method": "r²SCAN", "program": "dft", "energy_above_hull_meV_per_atom": 176}, "notes_on_the_results": {"notes": ["By their coarse meshes of k-points, the list's energies can be several meV off.", "The polarisation is averaged over about 0.1 eV, and is negative since it favours the minority spin.", "This is the lowest state found from 17 collinear starts. The list's distances and energies, per Fe, are from rougher runs with fewer k-points, on the structure relaxed from parallel spins. One opposed order ends in a cell of another shape, which differs from this one by a strain of up to 12%, and lies 58 meV per Fe above this state. That isn't a coupling of the spins. An order that turns over less often, as with two layers up and two down, or unevenly, as with one spin in four, lies closer to parallel spins, at +65 meV per Fe with the full k-points, but isn't counted as the best other state. At least one more order whose period is longer than the shortest in its direction lies closer too, and isn't counted either. The list leaves out further states, from +135 up."]}}